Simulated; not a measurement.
{"formula": "V2WSe6", "space_group": "C2/m", "property": "orbital make-up of the electronic states", "method": {"name": "r²SCAN+rVV10, with Löwdin's projections of the states", "program": "our DFT code", "known_error": "In our tests on 61 crystals, our DFT code and VASP agreed within 0.05 eV on a centre and 1 point on a share nine times in ten, but another choice of orbitals often changes a share by 10 to 60% of itself, and typically moves a centre by 0.1 eV, or by 0.3 for an early metal's d and 0.7 for a metal's p."}, "notes": ["Our DFT code projects the states on free atoms' orbitals, made orthogonal by Löwdin's method, and our own script averages over energy, so counts and shares are approximate.", "A shell's centre is the mean energy of the middle 80% of its filled states, over all its element's atoms, and its marks are the means around their 10% and 90% points. Its count includes its share of the bonds, so a formally empty shell has one too.", "Energies are from the Fermi level, and states are counted down to −17 eV. A shell may have gaps between its marks, so its centre is a mean and needn't be a level. Weight in a distant band can pull a mark far out, and the centre too.", "Densities of states are of both spins, and are converged to about 5%, except beside narrow peaks and in dips. Those at the Fermi level are averaged over about 0.1 eV, so beside a steep edge they take in its tail.", "The rest of the states lies in shells that aren't named, such as most elements' outer s, or in no orbital, as between the atoms. Most metals' empty p shells aren't projected on, so their neighbours' counts and shares take in part of that weight.", "These states are calculated without spin–orbit coupling, which would split Se 4p and W 5d.", "The remaining notes are on the crystal's structure and ground state.", "Without a U, r²SCAN+rVV10 can turn an insulating sulfide or selenide with moments into a metal, as r²SCAN did GaV₄S₈ in our tests, though most such metals had no gap in HSE06 either.", "r²SCAN+rVV10 can give a metal moments that are too large, or that the real one lacks, and can choose the wrong order."], "caution": "The crystal's structure or ground state is in some doubt; see the notes after the results.", "structure": {"cell": {"a": 16.035, "b": 3.346, "c": 7.479, "beta": 111.34}, "sites": [["V", "4i", 0.3423, 0, 0.6837], ["W", "2a", 0, 0, 0], ["Se", "4i", 0.1683, 0, 0.0822], ["Se", "4i", 0.1707, 0, 0.5734], ["Se", "4i", 0.497, 0, 0.2536]], "relaxed_in": "r²SCAN+rVV10", "starting_structure": "a calculated one from the Alexandria database"}, "values": {"filled_shells": {"V 3d": {"electrons_per_atom": 3.8, "centre_eV": -2.3, "lower_mark_eV": -5.7, "upper_mark_eV": -0.4}, "W 5d": {"electrons_per_atom": 4.9, "centre_eV": -3.4, "lower_mark_eV": null, "upper_mark_eV": -0.6}, "Se 4p": {"electrons_per_atom": 4.3, "centre_eV": -3.41, "lower_mark_eV": -5.6, "upper_mark_eV": -1.3}}, "states_at_the_fermi_level_per_eV_per_atom": 0.26, "mean_states_per_eV_per_atom_in_ranges_from_the_fermi_level": {"−1.5 to 0 eV": 0.54, "−0.3 to 0 eV": 0.33, "0 to 0.3 eV": 0.31, "0 to 1.5 eV": 0.59}, "shares_at_the_fermi_level_percent": {"V 3d": 48, "Se 4p": 35, "W 5d": 15, "the rest": 3}, "states_at_the_fermi_level_per_eV_per_atom_of_its_element": {"V 3d": 0.55, "W 5d": 0.33, "Se 4p": 0.13}}, "ground_state": {"method": "r²SCAN+rVV10", "program": "our DFT code", "energy_above_hull_meV_per_atom": 88, "magnetic_order": "antiferromagnetic"}, "notes_on_the_results": {"notes": ["Part of W 5d lies far down, among the s bands, which pull its lower mark down to −8.1 eV, so that isn't given as a value.", "Within 1.5 eV of the Fermi level the density of states, per eV and atom and averaged over about 0.1 eV, is highest (0.89) at +0.60 eV. It stays above half of that from +0.28 to +1.43 eV. Within 1.5 eV of the Fermi level it is lowest (0.24) at +0.05 eV.", "The remaining notes are on the crystal's structure and ground state.", "A non-collinear magnetic order, of which none was calculated, is likely to be lower."]}, "run_times": {"this_property": ["Our DFT code, r²SCAN+rVV10 single point with density of states (18 atoms, 11×11×11 k-mesh, 20×20×20 k-mesh for the density of states, spin-polarised): 18 min on 32 vCPUs (Intel Xeon)."]}}